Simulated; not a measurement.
{"material": "Mo₂S₃ on AlGaN₂(10-10)", "family": "contacts to nitride semiconductors", "design": {"semiconductor": "AlGaN2", "face": "(10-10)", "contact": "Mo2S3"}, "name": "Mo₂S₃ on AlGaN₂(10-10)", "semiconductor": "AlGaN2", "semiconductor_face": "(10-10)", "contact": "Mo2S3", "contact_structure": "relaxed from COD 1527605", "contact_space_group": "P2_1/m", "spin": "none, so any magnetic order is left out", "terminating_element": null, "segregated_element": null, "method": "Periodic cells of alternating semiconductor and contact, each with two interfaces and its own orientation of the contact, which takes the strain. The learned potential PET-MAD chose each cell's endings and arrangement. Our DFT code then relaxed all but the semiconductor's middle in r²SCAN (PAW, 480 eV). A barrier joins r²SCAN's Fermi level to the bulk's HSE06 band edges through the electrostatic potential in that middle, with spin–orbit coupling in the valence edge. It is the named face's, and the interface energy is the mean of that face's and the opposite one's. The interface energy is against the bulk semiconductor and the strained contact, whose strain energy is the learned potential's, at the chemical potentials given, which are in the middle of any range that is left free, and against the pure element for any added atoms. That with no reservoir has each cell at the potentials that favour it least, of those that the two crystals allow with the difference between the two mixed elements held as given. A relaxation has settled once its forces are under 0.12 eV/Å and the next step promises under 0.03 eV, or once they are under 0.35 eV/Å and two steps have gained under 0.03 eV.", "check_against_measurements": {"summary": "This method failed its comparison with measurements on such contacts. Against published electron barriers of 13 contacts on GaN and AlN, it was 1.16 eV off (root mean square), though studies of n-type and p-type layers differ by more than that among themselves. Within one study, the difference between two contacts was 1.00 eV off, which is worse than the 0.42 eV of predicting none. AlGaN₂, BN, most compounds and interface energies are unchecked. That comparison came before the search was made to favour stoichiometric faces, and a rerun of most of its cases was still worse than predicting none. The calculated gaps of GaN and AlN are 3.15 and 5.61 eV, against a measured 3.43 (Liu et al., MRS Proceedings) and 6.02 (Physical Review B 82, 075208, 2010). So these values are this method's, and aren't known to be a real contact's.", "properties": {}}, "notes": ["with one cell, the barrier is that of the arrangement found, and another search could give a different one", "this face is nonpolar, but the ordered crystal's two sides differ, so the barrier is one side's, and is rough, as the potential's slope in the semiconductor's middle is followed in a straight line to the face", "every interface is clean and at 0 K; the search lets the outer 3 to 4 Å of each crystal mix, which for a reactive metal can take up most or all of the contact, as that may be only 11 Å thick", "the search is short and can miss the lowest arrangement, and the barriers have no image lowering or band bending", "the k-mesh is shifted to leave out the zone's centre, so states at a band's very edge aren't sampled; a negative barrier means that the Fermi level lies in the band, and its size is rough", "VASP supplied the band edges' small steps from the k-mesh to the true extrema, and the spin–orbit shift", "the two mixed elements' chemical potentials differ as the energies of formation of AlN and GaN do, or as nearly as the contact allows", "in choosing the cells, any more or less N than a stoichiometric face has was priced at whichever end of the semiconductor's range of chemical potentials favours it least", "AlGaN₂ is an ordered crystal, which stands for the alloy with equal parts"], "electron_barrier_eV": 2.58, "hole_barrier_eV": 1.6, "hse06_band_gap_eV": 4.18, "interface_energy_J_per_m2": 1.73, "interface_energy_with_no_reservoir_J_per_m2": 1.99, "values_are": "means over the cells", "cells_without_a_result": 0, "barrier_standard_error_eV": 0.27, "barrier_standard_error_is": "from the 0.27 eV by which such a contact's cells usually scatter", "chemical_potentials_against_the_elements_eV": {"Al": -2.6, "Ga": -0.65, "N": -0.65, "Mo": -1.02, "S": -0.68}, "cells": [{"contact_face": "(001)", "contact_strains_percent": [5.9, 2.5], "area_angstrom2": 64.1, "formula": "Al36Ga36Mo18N72S30", "electron_barrier_eV": 2.58, "hole_barrier_eV": 1.6, "interface_energy_J_per_m2": 1.73, "rough_electron_barrier_at_the_opposite_face_eV": 2.41, "k_mesh": [4, 4, 1], "largest_force_eV_per_angstrom": 0.145, "relaxation_settled": true, "thickest_mixed_layer_angstrom": 0.0, "contact_atoms": 48, "contact_atoms_over_3.6_angstrom_from_the_semiconductors": 36, "structure_from_the_learned_potential": {"lattice_angstrom": [[6.291, 0.0, 0.0], [0.0, 10.195, 0.0], [-1.753, 2.496, 37.863]], "species": ["S", "S", "S", "S", "S", "S", "Mo", "Mo", "Mo", "Mo", "Mo", "Mo", "S", "S", "S", "S", "S", "S", "N", "N", "Al", "Al", "Al", "N", "N", "Al", "Ga", "Ga", "N", "N", "N", "N", "Ga", "Ga", "N", "N", "Al", "Al", "Al", "Al", "N", "N", "N", "Ga", "N", "N", "N", "Ga", "Ga", "Ga", "Al", "N", "Al", "N", "Al", "N", "Al", "N", "Ga", "N", "Ga", "N", "Ga", "N", "Ga", "N", "Al", "N", "Al", "N", "Al", "N", "Al", "N", "Ga", "N", "Ga", "N", "Ga", "N", "Ga", "N", "Al", "N", "Al", "N", "Al", "N", "Al", "N", "Ga", "N", "Ga", "N", "Ga", "N", "Ga", "N", "Al", "N", "Al", "N", "Al", "N", "Al", "N", "Ga", "N", "Ga", "N", "Ga", "N", "Ga", "N", "Al", "N", "Al", "N", "Al", "N", "Al", "N", "Ga", "N", "Ga", "N", "Ga", "N", "Ga", "N", "Al", "Al", "Al", "N", "Al", "N", "N", "N", "N", "N", "N", "N", "Ga", "Ga", "Ga", "Ga", "Al", "Al", "Al", "Al", "N", "N", "N", "N", "N", "N", "Ga", "N", "Ga", "Ga", "Ga", "N", "S", "S", "S", "S", "S", "S", "Mo", "Mo", "Mo", "Mo", "Mo", "Mo", "S", "S", "S", "S", "S", "S", "Mo", "Mo", "Mo", "S", "S", "S", "S", "S", "S", "Mo", "Mo", "Mo"], "cartesian_positions_angstrom": [[5.392, 8.073, -16.405], [5.33, 4.768, -16.259], [5.344, 1.266, -16.247], [2.381, 3.019, -16.058], [2.131, 6.415, -16.048], [2.101, 9.799, -16.056], [0.864, 4.472, -14.8], [4.693, 3.02, -14.774], [0.884, 1.593, -14.791], [4.528, 9.504, -14.773], [4.548, 6.672, -14.737], [0.72, 8.097, -14.71], [3.258, 4.829, -13.607], [3.257, 1.152, -13.538], [3.105, 8.114, -13.448], [0.085, 9.959, -13.397], [0.082, 6.268, -13.3], [0.048, 3.045, -13.15], [3.138, 8.408, -11.617], [0.006, 3.306, -11.439], [3.157, 0.168, -11.397], [3.156, 4.923, -11.273], [0.003, 5.245, -11.214], [3.132, 3.138, -11.192], [6.274, 8.25, -11.146], [0.003, 10.033, -11.119], [1.595, 7.649, -10.499], [4.678, 7.645, -10.489], [1.63, 5.687, -10.448], [1.574, 0.584, -10.445], [4.671, 5.683, -10.44], [4.729, 0.589, -10.44], [4.689, 2.534, -10.438], [1.593, 2.532, -10.421], [1.62, 8.3, -8.653], [4.665, 8.301, -8.647], [1.594, 10.187, -8.599], [1.584, 5.102, -8.597], [4.702, 10.188, -8.597], [4.712, 5.099, -8.594], [4.754, 3.208, -8.624], [1.535, 3.211, -8.615], [0.002, 5.692, -7.736], [6.29, 7.661, -7.767], [0.002, 0.562, -7.726], [3.146, 0.596, -7.715], [3.146, 5.667, -7.704], [3.146, 2.561, -7.728], [3.143, 7.633, -7.693], [6.289, 2.532, -7.688], [3.146, 0.012, -5.889], [3.144, 8.314, -5.896], [3.146, 5.099, -5.882], [3.145, 3.208, -5.912], [0.001, -0.003, -5.893], [-0.0, 8.299, -5.931], [0.001, 5.115, -5.898], [-0.001, 3.217, -5.895], [1.573, 7.647, -4.994], [1.573, 5.681, -4.994], [1.573, 2.55, -4.994], [1.573, 0.584, -4.994], [4.718, 7.647, -4.994], [4.718, 5.681, -4.994], [4.718, 2.55, -4.994], [4.718, 0.584, -4.994], [4.718, 0.012, -3.178], [4.718, 8.314, -3.178], [4.718, 5.109, -3.178], [4.718, 3.217, -3.178], [1.573, 0.012, -3.178], [1.573, 8.314, -3.178], [1.573, 5.109, -3.178], [1.573, 3.217, -3.178], [3.145, 7.647, -2.27], [3.145, 5.681, -2.27], [3.145, 2.55, -2.27], [3.145, 0.584, -2.27], [0.0, 7.647, -2.27], [0.0, 5.681, -2.27], [0.0, 2.55, -2.27], [0.0, 0.584, -2.27], [0.0, 0.012, -0.454], [0.0, 8.314, -0.454], [0.0, 5.109, -0.454], [0.0, 3.217, -0.454], [3.145, 0.012, -0.454], [3.145, 8.314, -0.454], [3.145, 5.109, -0.454], [3.145, 3.217, -0.454], [4.718, 7.647, 0.454], [4.718, 5.681, 0.454], [4.718, 2.55, 0.454], [4.718, 0.584, 0.454], [1.573, 7.647, 0.454], [1.573, 5.681, 0.454], [1.573, 2.55, 0.454], [1.573, 0.584, 0.454], [1.573, 0.012, 2.27], [1.573, 8.314, 2.27], [1.573, 5.109, 2.27], [1.573, 3.217, 2.27], [4.718, 0.012, 2.27], [4.718, 8.314, 2.27], [4.718, 5.109, 2.27], [4.718, 3.217, 2.27], [0.0, 7.647, 3.178], [0.0, 5.681, 3.178], [0.0, 2.55, 3.178], [0.0, 0.584, 3.178], [3.145, 7.647, 3.178], [3.145, 5.681, 3.178], [3.145, 2.55, 3.178], [3.145, 0.584, 3.178], [3.145, 0.012, 4.994], [3.145, 8.314, 4.994], [3.145, 5.109, 4.994], [3.145, 3.217, 4.994], [0.0, 0.012, 4.994], [0.0, 8.314, 4.994], [0.0, 5.109, 4.994], [0.0, 3.217, 4.994], [1.572, 7.644, 5.903], [1.572, 5.682, 5.891], [1.572, 2.557, 5.909], [1.573, 0.591, 5.894], [4.718, 7.656, 5.904], [4.718, 5.692, 5.874], [4.718, 2.546, 5.894], [4.718, 0.586, 5.913], [4.721, 5.115, 7.674], [1.574, 10.205, 7.701], [1.575, 5.126, 7.716], [4.718, 3.21, 7.715], [4.719, 10.228, 7.743], [4.717, 8.336, 7.732], [1.57, 8.311, 7.729], [1.571, 3.223, 7.742], [3.171, 5.692, 8.554], [6.27, 5.692, 8.556], [0.038, 0.595, 8.625], [3.109, 0.594, 8.629], [3.155, 7.642, 8.62], [6.277, 7.642, 8.623], [3.154, 2.549, 8.62], [6.28, 2.55, 8.624], [3.2, 5.148, 10.405], [6.252, 5.15, 10.407], [6.262, 10.221, 10.449], [3.183, 10.221, 10.456], [3.204, 3.237, 10.466], [3.113, 8.355, 10.48], [6.227, 3.238, 10.477], [0.019, 8.354, 10.486], [1.584, 5.631, 11.05], [4.726, 0.588, 11.156], [1.569, 7.468, 11.147], [4.726, 5.829, 11.196], [1.574, 2.767, 11.253], [4.705, 7.699, 11.354], [4.709, 2.416, 11.345], [1.573, 0.714, 11.464], [1.531, 0.454, 13.196], [1.494, 3.732, 13.44], [1.454, 7.257, 13.494], [4.59, 8.744, 13.681], [4.605, 2.226, 13.767], [4.713, 5.476, 13.928], [0.753, 9.125, 14.856], [3.189, 0.402, 14.834], [0.78, 1.913, 14.882], [0.808, 5.477, 14.914], [3.235, 6.971, 14.959], [3.228, 3.987, 14.978], [5.574, 0.401, 16.179], [5.772, 7.235, 16.254], [5.756, 3.758, 16.287], [2.522, 8.908, 16.4], [2.544, 2.081, 16.433], [2.431, 5.489, 16.598], [0.344, 9.038, 17.937], [0.33, 1.952, 17.955], [0.359, 5.512, 17.992], [4.545, 8.842, 18.913], [4.551, 2.161, 18.961], [4.476, 5.512, 18.886], [1.624, 0.398, 19.181], [1.55, 3.737, 19.078], [1.567, 7.272, 19.073], [5.739, 0.378, 20.051], [5.765, 3.946, 20.102], [5.77, 7.102, 20.07]]}, "structure_relaxed_in_r2scan": {"lattice_angstrom": [[6.291, 0.0, 0.0], [0.0, 10.195, 0.0], [-1.778, 2.514, 38.156]], "species": ["S", "S", "S", "S", "S", "S", "Mo", "Mo", "Mo", "Mo", "Mo", "Mo", "S", "S", "S", "S", "S", "S", "N", "N", "Al", "Al", "Al", "N", "N", "Al", "Ga", "Ga", "N", "N", "N", "N", "Ga", "Ga", "N", "N", "Al", "Al", "Al", "Al", "N", "N", "N", "Ga", "N", "N", "N", "Ga", "Ga", "Ga", "Al", "N", "Al", "N", "Al", "N", "Al", "N", "Ga", "N", "Ga", "N", "Ga", "N", "Ga", "N", "Al", "N", "Al", "N", "Al", "N", "Al", "N", "Ga", "N", "Ga", "N", "Ga", "N", "Ga", "N", "Al", "N", "Al", "N", "Al", "N", "Al", "N", "Ga", "N", "Ga", "N", "Ga", "N", "Ga", "N", "Al", "N", "Al", "N", "Al", "N", "Al", "N", "Ga", "N", "Ga", "N", "Ga", "N", "Ga", "N", "Al", "N", "Al", "N", "Al", "N", "Al", "N", "Ga", "N", "Ga", "N", "Ga", "N", "Ga", "N", "Al", "Al", "Al", "N", "Al", "N", "N", "N", "N", "N", "N", "N", "Ga", "Ga", "Ga", "Ga", "Al", "Al", "Al", "Al", "N", "N", "N", "N", "N", "N", "Ga", "N", "Ga", "Ga", "Ga", "N", "S", "S", "S", "S", "S", "S", "Mo", "Mo", "Mo", "Mo", "Mo", "Mo", "S", "S", "S", "S", "S", "S", "Mo", "Mo", "Mo", "S", "S", "S", "S", "S", "S", "Mo", "Mo", "Mo"], "cartesian_positions_angstrom": [[5.418, 7.976, -16.493], [5.479, 4.568, -16.554], [5.396, 1.36, -16.375], [2.296, 2.994, -16.263], [2.147, 6.29, -16.322], [2.087, 9.84, -16.286], [0.842, 4.528, -14.872], [4.659, 3.153, -14.86], [0.879, 1.534, -14.842], [4.774, 9.677, -14.96], [4.69, 6.169, -15.017], [0.809, 8.048, -14.889], [3.19, 4.777, -13.695], [3.318, 1.148, -13.67], [3.299, 8.038, -14.032], [0.231, 9.887, -13.455], [0.086, 6.272, -13.383], [0.034, 3.058, -13.231], [3.142, 8.421, -11.273], [-0.004, 3.347, -11.529], [3.164, 0.041, -11.324], [3.15, 4.974, -11.25], [0.002, 5.292, -11.232], [3.133, 3.185, -11.248], [6.275, 8.226, -11.145], [0.012, 10.011, -11.134], [1.616, 7.68, -10.459], [4.655, 7.677, -10.453], [1.614, 5.691, -10.438], [1.562, 0.617, -10.458], [4.68, 5.688, -10.435], [4.754, 0.616, -10.459], [4.684, 2.549, -10.491], [1.597, 2.549, -10.476], [1.588, 8.307, -8.585], [4.695, 8.308, -8.582], [1.587, 10.191, -8.609], [1.576, 5.106, -8.607], [4.713, 10.19, -8.609], [4.714, 5.104, -8.607], [4.752, 3.21, -8.655], [1.534, 3.212, -8.646], [-0.001, 5.685, -7.725], [6.288, 7.657, -7.729], [0.003, 0.578, -7.722], [3.149, 0.603, -7.723], [3.145, 5.67, -7.708], [3.145, 2.562, -7.753], [3.142, 7.645, -7.691], [6.288, 2.538, -7.71], [3.146, 0.013, -5.899], [3.145, 8.315, -5.881], [3.145, 5.101, -5.894], [3.146, 3.207, -5.922], [0.0, 0.001, -5.899], [-0.0, 8.305, -5.897], [-0.0, 5.11, -5.902], [-0.001, 3.214, -5.9], [1.573, 7.647, -4.994], [1.573, 5.681, -4.994], [1.573, 2.55, -4.994], [1.573, 0.584, -4.994], [4.718, 7.647, -4.994], [4.718, 5.681, -4.994], [4.718, 2.55, -4.994], [4.718, 0.584, -4.994], [4.718, 0.012, -3.178], [4.718, 8.314, -3.178], [4.718, 5.109, -3.178], [4.718, 3.217, -3.178], [1.573, 0.012, -3.178], [1.573, 8.314, -3.178], [1.573, 5.109, -3.178], [1.573, 3.217, -3.178], [3.145, 7.647, -2.27], [3.145, 5.681, -2.27], [3.145, 2.55, -2.27], [3.145, 0.584, -2.27], [0.0, 7.647, -2.27], [0.0, 5.681, -2.27], [0.0, 2.55, -2.27], [0.0, 0.584, -2.27], [0.0, 0.012, -0.454], [0.0, 8.314, -0.454], [0.0, 5.109, -0.454], [0.0, 3.217, -0.454], [3.145, 0.012, -0.454], [3.145, 8.314, -0.454], [3.145, 5.109, -0.454], [3.145, 3.217, -0.454], [4.718, 7.647, 0.454], [4.718, 5.681, 0.454], [4.718, 2.55, 0.454], [4.718, 0.584, 0.454], [1.573, 7.647, 0.454], [1.573, 5.681, 0.454], [1.573, 2.55, 0.454], [1.573, 0.584, 0.454], [1.573, 0.012, 2.27], [1.573, 8.314, 2.27], [1.573, 5.109, 2.27], [1.573, 3.217, 2.27], [4.718, 0.012, 2.27], [4.718, 8.314, 2.27], [4.718, 5.109, 2.27], [4.718, 3.217, 2.27], [0.0, 7.647, 3.178], [0.0, 5.681, 3.178], [0.0, 2.55, 3.178], [0.0, 0.584, 3.178], [3.145, 7.647, 3.178], [3.145, 5.681, 3.178], [3.145, 2.55, 3.178], [3.145, 0.584, 3.178], [3.145, 0.012, 4.994], [3.145, 8.314, 4.994], [3.145, 5.109, 4.994], [3.145, 3.217, 4.994], [0.0, 0.012, 4.994], [0.0, 8.314, 4.994], [0.0, 5.109, 4.994], [0.0, 3.217, 4.994], [1.572, 7.643, 5.904], [1.573, 5.685, 5.882], [1.573, 2.554, 5.906], [1.573, 0.592, 5.897], [4.718, 7.654, 5.906], [4.718, 5.693, 5.868], [4.718, 2.546, 5.895], [4.718, 0.587, 5.916], [4.72, 5.117, 7.672], [1.574, 10.201, 7.708], [1.574, 5.125, 7.705], [4.718, 3.209, 7.714], [4.718, 10.223, 7.748], [4.715, 8.334, 7.735], [1.57, 8.31, 7.731], [1.572, 3.221, 7.734], [3.165, 5.693, 8.538], [6.275, 5.693, 8.539], [0.037, 0.594, 8.634], [3.11, 0.593, 8.639], [3.151, 7.637, 8.625], [6.278, 7.638, 8.626], [3.15, 2.547, 8.617], [6.285, 2.548, 8.617], [3.196, 5.148, 10.393], [6.251, 5.148, 10.392], [6.257, 10.22, 10.463], [3.183, 10.221, 10.472], [3.198, 3.237, 10.457], [3.106, 8.357, 10.489], [6.234, 3.236, 10.459], [0.02, 8.355, 10.49], [1.58, 5.621, 11.04], [4.724, 0.593, 11.179], [1.566, 7.451, 11.157], [4.725, 5.82, 11.145], [1.571, 2.779, 11.264], [4.704, 7.659, 11.327], [4.713, 2.426, 11.302], [1.574, 0.74, 11.482], [1.545, 0.463, 13.217], [1.492, 3.702, 13.445], [1.353, 7.29, 13.505], [4.558, 8.788, 13.747], [4.679, 2.187, 13.755], [4.579, 5.46, 14.099], [0.694, 9.141, 14.864], [3.204, 0.564, 14.888], [0.735, 1.928, 14.892], [0.762, 5.474, 14.942], [3.095, 7.137, 15.015], [3.183, 3.586, 15.058], [5.572, 0.414, 16.302], [5.778, 7.271, 16.334], [5.736, 3.689, 16.365], [2.448, 8.988, 16.422], [2.383, 1.982, 16.578], [2.46, 5.407, 16.53], [0.327, 9.038, 18.06], [0.292, 1.91, 18.091], [0.359, 5.475, 18.018], [4.53, 8.83, 19.059], [4.485, 2.124, 19.109], [4.491, 5.474, 18.878], [1.607, 0.379, 19.312], [1.563, 3.738, 19.138], [1.607, 7.22, 19.084], [5.739, 0.38, 20.163], [5.764, 3.938, 20.133], [5.803, 7.002, 20.101]]}}], "notes_on_the_results": {"notes": ["the search could add or remove atoms at the chemical potentials given, as if from a reservoir, and the interface energy includes what that gained; had the two crystals been their only source, with pure elements left over or the alloy's proportions shifted, the same cells would give 1.99 J/m², or less if those elements reacted in turn"]}, "run_times": ["structure search with the learned potential PET-MAD (192 atoms): 567 s on 16 vCPUs (Intel Xeon).", "r²SCAN relaxation in our DFT code (192 atoms): 581 s on 16 vCPUs (AMD EPYC).", "r²SCAN single point in our DFT code (192 atoms): 825 s on 16 vCPUs (AMD EPYC)."]}